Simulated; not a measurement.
{"formula": "Bi3SbS6", "space_group": "P2_1/m", "property": "orbital make-up of the electronic states", "method": {"name": "r²SCAN+rVV10, with Löwdin's projections of the states", "program": "our DFT code", "known_error": "In our tests on 61 crystals, our DFT code and VASP agreed within 0.05 eV on a centre and 1 point on a share nine times in ten, but another choice of orbitals often changes a share by 10 to 60% of itself, and typically moves a centre by 0.1 eV, or by 0.3 for an early metal's d and 0.7 for a metal's p."}, "notes": ["Our DFT code projects the states on free atoms' orbitals, made orthogonal by Löwdin's method, and our own script averages over energy, so counts and shares are approximate.", "A shell's centre is the mean energy of the middle 80% of its filled states, over all its element's atoms, and its marks are the means around their 10% and 90% points. Its count includes its share of the bonds, so a formally empty shell has one too.", "Energies are from the valence-band top, and states are counted down to −17 eV. A shell may have gaps between its marks, so its centre is a mean and needn't be a level. Weight in a distant band can pull a mark far out, and the centre too.", "The shares of the highest filled and the lowest empty state are means over any states that are degenerate with them. Those within 0.3 eV can differ, since a flatter band nearby can outweigh that state.", "The rest of the states lies in shells that aren't named, such as most elements' outer s, or in no orbital, as between the atoms.", "These states are calculated without spin–orbit coupling, which would split Bi 6p and Sb 5p.", "The remaining notes are on the crystal's structure and ground state.", "Without spin–orbit coupling, the gap in r²SCAN+rVV10 of a compound of Pb, Bi or Po can be far wider than the real one, as it is in PbTe and Bi₂Te₃.", "With spin–orbit coupling a gap in r²SCAN+rVV10 is usually too narrow, so it needn't be nearer the real one than the gap without."], "structure": {"cell": {"a": 11.701, "b": 3.963, "c": 11.74, "beta": 107.54}, "sites": [["Bi", "2e", 0.038, 0.25, 0.335], ["Bi", "2e", 0.4246, 0.25, 0.8485], ["Bi", "2e", 0.6555, 0.25, 0.5709], ["Sb", "2e", 0.8138, 0.25, 0.0154], ["S", "2e", 0.0435, 0.25, 0.8897], ["S", "2e", 0.2296, 0.25, 0.2638], ["S", "2e", 0.3933, 0.25, 0.0676], ["S", "2e", 0.4299, 0.25, 0.6043], ["S", "2e", 0.7494, 0.25, 0.2006], ["S", "2e", 0.8746, 0.25, 0.5114]], "relaxed_in": "r²SCAN+rVV10", "starting_structure": "a calculated one from the Alexandria database"}, "values": {"filled_shells": {"Bi 6s": {"electrons_per_atom": 2.0, "centre_eV": -9.96, "lower_mark_eV": -13.7, "upper_mark_eV": -2.8}, "Bi 6p": {"electrons_per_atom": 2.2, "centre_eV": null, "lower_mark_eV": null, "upper_mark_eV": -1.9}, "Sb 5s": {"electrons_per_atom": 1.9, "centre_eV": -8.16, "lower_mark_eV": -13.2, "upper_mark_eV": -1.4}, "Sb 5p": {"electrons_per_atom": 2.3, "centre_eV": null, "lower_mark_eV": null, "upper_mark_eV": -1.5}, "S 3p": {"electrons_per_atom": 4.6, "centre_eV": -2.33, "lower_mark_eV": -5.3, "upper_mark_eV": -0.6}}, "shares_within_0.3_eV_of_the_valence_band_top_percent": {"S 3p": 81, "Bi 6s": 13, "Bi 6p": 2, "Sb 5p": 1, "Sb 5s": 1, "the rest": 2}, "shares_within_0.3_eV_of_the_conduction_band_bottom_percent": {"Sb 5p": 34, "Bi 6p": 31, "S 3p": 14, "Bi 6s": 1, "Sb 5s": 1, "the rest": 20}, "shares_of_the_highest_filled_state_percent": {"S 3p": 83, "Bi 6s": 14, "Bi 6p": 1, "the rest": 2}, "shares_of_the_lowest_empty_state_percent": {"Bi 6p": 35, "Sb 5p": 34, "S 3p": 8, "Sb 5s": 1, "the rest": 22}}, "ground_state": {"method": "r²SCAN+rVV10", "program": "our DFT code", "energy_above_hull_meV_per_atom": 32, "magnetic_order": "none"}, "notes_on_the_results": {"notes": ["Part of Bi 6p lies far down, among the s bands, which pull its lower mark down to −12.3 eV, and can pull its centre too, which comes out at −4.33 eV, so neither is given as a value.", "Part of Sb 5p lies far down, among the s bands, which pull its lower mark down to −12.1 eV, and can pull its centre too, which comes out at −4.27 eV, so neither is given as a value."]}, "run_times": {"this_property": ["Our DFT code, r²SCAN+rVV10 single point with density of states (20 atoms, 63 k-points, 350-point k-mesh for the density of states): 38 s on 16 vCPUs (AMD EPYC)."]}}